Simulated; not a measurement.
{"formula": "BiVO4", "space_group": "I4_1/amd", "property": "lattice thermal conductivity", "of": {"temperature_K": 300}, "method": {"name": "the phonons' Boltzmann equation with three-phonon, four-phonon and isotope scattering, and wave-like tunnelling between branches, on forces from r²SCAN", "program": "The DFT code, phono3py 4.13 and FourPhonon 1.3, with our own scripts for the force constants", "known_error": "In our test of r²SCAN near 300 K on 7 crystals with such strongly damped phonons, it was typically a factor of 1.4 from the measured value, and mostly too low."}, "notes": ["The conductivity is a mean over directions, for the perfect lattice as it is at 0 K, whether or not that survives to this temperature.", "The force constants were fitted to the forces in 76 randomly displaced supercells, with Born charges found by perturbation theory with r²SCAN.", "The strongest bonds set the cubic forces' share, which says little of a loosely held atom.", "The carriers' medians are weighted by the heat that each mode carries, and that of the free path needn't be the product of the other two. These medians follow whichever modes still carry the heat, so more scattering can raise them.", "Branches are counted from the lowest at each wavevector.", "The phonons' mesh has 686 wavevectors, and a listed mode's share of the heat is that of all its equivalent wavevectors together. The modes nearest Γ also stand for the longer waves that the mesh misses, so their shares, and those of the lowest frequencies, depend on the mesh. The four-phonon rates are sampled at random, so the lifetime and share of a mode that is scattered mostly that way can be far off.", "Tunnelling between branches is in the conductivity, and is left out of the shares of the heat and of the medians. Tunnelling isn't calculated again for any figure in grains, with one isotope or without four-phonon scattering.", "The grains' walls are taken to scatter every phonon.", "Wavevectors q are in the reciprocal axes of the conventional cell.", "The vibrations are calculated without spin–orbit coupling, which can shift them with such heavy atoms.", "The remaining notes are on the crystal's structure and ground state.", "With spin–orbit coupling a gap in r²SCAN is usually too narrow, so it needn't be nearer the real one than the gap without."], "caution": "Some of these results are doubtful; see the notes after them.", "structure": {"origin_choice": 2, "cell": {"a": 7.303, "c": 6.441}, "sites": [["Bi", "4a", 0, 0.75, 0.125], ["V", "4b", 0, 0.25, 0.375], ["O", "16h", 0, 0.0689, 0.2059]], "relaxed_in": "r²SCAN", "starting_structure": "a measured one from the Crystallography Open Database"}, "values": {"conductivity_W_per_m_K": 1.8, "conductivity_by_axis_W_per_m_K": {"a": 1.6, "b": 1.6, "c": 2.4}, "isotopically_pure_conductivity_W_per_m_K": 1.8, "conductivity_in_100_nm_grains_W_per_m_K": 1.6, "lattice_thermal_diffusivity_mm2_per_s": 0.82, "isochoric_heat_capacity_MJ_per_m3_K": 2.24, "heat_carriers": {"median_free_path_nm": 3.8, "median_speed_km_per_s": 2.2, "median_lifetime_ps": 1.5, "percent_of_heat_capacity_that_carries_half_the_heat": 2.5}, "frequency_below_which_heat_is_carried_cm-1": {"50%": 66, "90%": 321}, "percent_of_heat_by_frequency_cm-1": {"0 to 50": 44, "50 to 100": 18, "100 to 150": 13, "150 to 200": 7, "200 to 250": 3, "250 to 300": 3, "300 to 350": 3, "350 to 400": 3, "400 to 450": 2, "over 450": 3}, "percent_of_heat_by_branch": {"1": 27, "2": 12, "3": 10, "4": 1, "5": 6, "6": 4, "7 to 36": 40}, "modes_that_carry_the_most_heat": [{"branch": 1, "at": "q = (1/7, 0, 1/7)", "equivalent_wavevectors": 8, "frequency_cm-1": 20, "speed_km_per_s": 2.2, "lifetime_ps": 33, "percent_of_heat": 5.3}, {"branch": 2, "at": "q = (1/7, 0, 0)", "equivalent_wavevectors": 4, "frequency_cm-1": 16, "speed_km_per_s": 2.3, "lifetime_ps": 34, "percent_of_heat": 3.2}, {"branch": 1, "at": "q = (1/7, 0, 0)", "equivalent_wavevectors": 4, "frequency_cm-1": 8, "speed_km_per_s": 1.2, "lifetime_ps": 110, "percent_of_heat": 3.0}, {"branch": 3, "at": "q = (1/7, 0, 1/7)", "equivalent_wavevectors": 8, "frequency_cm-1": 56, "speed_km_per_s": 5.5, "lifetime_ps": 2.9, "percent_of_heat": 2.8}, {"branch": 3, "at": "q = (1/7, 0, 0)", "equivalent_wavevectors": 4, "frequency_cm-1": 36, "speed_km_per_s": 5.1, "lifetime_ps": 4.8, "percent_of_heat": 2.2}, {"branch": 3, "at": "q = (0, 0, 1/7)", "equivalent_wavevectors": 2, "frequency_cm-1": 49, "speed_km_per_s": 6.4, "lifetime_ps": 4.7, "percent_of_heat": 2.0}, {"branch": 1, "at": "q = (1/7, 1/7, 0)", "equivalent_wavevectors": 4, "frequency_cm-1": 22, "speed_km_per_s": 2.3, "lifetime_ps": 24, "percent_of_heat": 1.9}, {"branch": 1, "at": "q = (0, 0, 1/7)", "equivalent_wavevectors": 2, "frequency_cm-1": 19, "speed_km_per_s": 2.4, "lifetime_ps": 26, "percent_of_heat": 1.6}], "heat_capacity_weighted_anharmonic_linewidth_percent_of_frequency": 6.6, "cubic_forces_at_classical_thermal_displacements_percent_of_harmonic": 14, "four_phonon_percent_of_heat_carrying_phonons_scattering": 20, "tunnelling_percent_of_conductivity": 24}, "measured": ["Measured on BiVO4 (C2/c): thermal conductivity 1.74 W/(m K) (polycrystal, 96% dense, 295 K, laser flash diffusivity with DSC heat capacity)."], "ground_state": {"method": "r²SCAN", "program": "dft", "energy_above_hull_meV_per_atom": 0, "magnetic_order": "none"}, "notes_on_the_results": {"notes": ["The conductivity would be 22% higher without four-phonon scattering, and unchanged in the relaxation-time approximation.", "Our own correction for the longest sound waves, which phono3py's mesh samples poorly, gives 8% of the conductivity.", "At 300 K its phonons are strongly damped. Heat then also shifts their frequencies, which is left out, and can change the value by a third or more.", "A separate calculation of its harmonic spectrum, by frozen waves, found no imaginary mode at its own wavevectors.", "The remaining notes are on the crystal's structure and ground state.", "Without spin–orbit coupling, a wide gap in r²SCAN of an oxide of Bi is typically within about 10% of the measured edge of absorption."]}, "run_times": {"this_property": ["Drawing of randomly displaced supercells: 1 s on 4 vCPUs (AMD EPYC).", "r²SCAN single point, 66 runs: from 11 s (36 atoms, 4 k-points) to 36 s (48 atoms, 2×2×2 k-mesh) on 4 vCPUs (AMD EPYC), summing to 23 min.", "r²SCAN single point, 14 runs (60 atoms): from 10 s to 16 s (both of those: 2×2×2 k-mesh) on 16 vCPUs (AMD EPYC), summing to 3.0 min.", "r²SCAN DFPT permittivity and Born charges with their ground state (12 atoms, 5×5×5 k-mesh, 5×5×5 k-mesh for the density and further k-points of its own for the field's response): 11 s on 16 vCPUs (AMD EPYC).", "phono3py and FourPhonon, phonon Boltzmann transport with three-phonon scattering and randomly sampled four-phonon processes, after a fit of force constants to given forces (12 atoms, 686 three-phonon q-points): 2.6 min on 16 vCPUs (Intel Xeon).", "Together these used 3.1 vCPU-hours."]}}